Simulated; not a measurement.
{"formula": "Zn5In", "space_group": "Cmmm", "property": "plasma frequency and Fermi velocity", "method": {"name": "r²SCAN", "program": "The DFT code and BoltzTraP2 26.3.1", "known_error": "In our tests on 28 metals, its plasma frequencies missed the measured ones by 13% in the median and were mostly too high, most of all in the magnets Fe and FeSn, at 1.7 and 2.6 times the measured."}, "notes": ["BoltzTraP2 interpolated the bands from 6176 irreducible k-points. The sums over the Fermi surface are at 300 K, without spin–orbit coupling. The plasma frequency is Drude's, unscreened. All electrons are taken to have one mean free path λ, which isn't calculated. Correlations that make electrons heavier are left out."], "values": {"plasma_frequency_eV": 11.57, "rms_fermi_velocity_1e5_m_per_s": 16.9, "resistivity_times_mean_free_path_1e-16_ohm_m2": 6.35, "lowest_plasma_frequency_eV": 11.29, "highest_plasma_frequency_eV": 11.72, "resistivity_times_mean_free_path_along_best_axis_1e-16_ohm_m2": 6.19, "resistivity_times_mean_free_path_along_worst_axis_1e-16_ohm_m2": 6.68}, "structure": {"cell": {"a": 4.016, "b": 12.024, "c": 4.038}, "sites": [["Zn", "2a", 0, 0, 0], ["Zn", "4i", 0, 0.324, 0], ["Zn", "4j", 0, 0.1753, 0.5], ["In", "2c", 0.5, 0, 0.5]], "relaxed_in": "r²SCAN", "starting_structure": "a calculated one from the Alexandria database"}, "ground_state": {"method": "r²SCAN", "program": "dft", "energy_above_hull_meV_per_atom": 94, "magnetic_order": "none"}, "notes_on_the_results": {"notes": ["The plasma frequency is 11.72 eV along a, 11.71 along c and 11.29 along b, with a root mean square of 11.57. On their own k-mesh, these sums have 0.29 states per eV and atom at the Fermi level.", "The resistivity times λ is 6.19 × 10⁻¹⁶ Ω m² along a, 6.20 along c and 6.68 along b, with a harmonic mean of 6.35."]}, "run_times": {"this_property": ["r²SCAN single point with band energies (6 atoms, 480 k-points, bands at 136 k-points): 20 s on 4 vCPUs (Intel Xeon).", "r²SCAN single point with band energies, 14 runs (6 atoms, 480 k-points): from 8 s (bands at 342 k-points) to 27 s (bands at 904 k-points) on 16 vCPUs (Intel Xeon), summing to 3.3 min.", "BoltzTraP2, band interpolation and Boltzmann transport, 4 runs (6 atoms): from 11 s (6 bands, 136 irreducible k-points) to 36 s (6 bands, 2,299 irreducible k-points) on 4 vCPUs (Intel Xeon), summing to 82 s.", "BoltzTraP2, band interpolation and Boltzmann transport (6 atoms, 6 bands, 6,176 irreducible k-points): 3.1 min on 32 vCPUs (AMD EPYC).", "Together these used 2.6 vCPU-hours."]}}